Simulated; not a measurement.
{"formula": "Fe2(OH)3Cl", "space_group": "C2/m", "property": "relaxed structure and formation energy", "method": {"name": "r²SCAN+U (U = 2.5 eV on Fe)", "program": "dft", "known_error": "On oxides and halides with a U in our tests, it missed measured formation enthalpies by 0.03 eV per atom and volumes by 1% on average. Its competing phases and elements may have used one too. Put on one zero, their energies agreed within 0.13 meV per atom in nine of ten, but about one magnetic run in fifty ended in another state."}, "notes": ["A learned potential took the relaxation's first steps, and DFT finished it. No distortion of lower symmetry was looked for, except any that an order of spins or orbitals brings, so the crystal may be unstable against one.", "The hull is built from a list of measured and predicted phases of these elements, in the same method. Most of those were relaxed by a learned potential and then loosely by DFT, which in a few left the potential's cell as it was.", "The energies of the metals with a U, and of O₂, F₂ and Cl₂, each have a shift that is fitted to measured formation enthalpies.", "The formation energy leaves out zero-point energy, which matters with so much hydrogen.", "A label such as Fe1 counts that element's sites, in the structure's order.", "The formation energy is relative to Fe's fitted energy, O₂'s fitted energy, H₂ molecules and Cl₂'s fitted energy.", "In our tests on oxides, the gap in r²SCAN with a U missed measured ones by 0.5 eV on average, and was about as often too wide as too narrow.", "r²SCAN+U can choose the wrong magnetic order, or give one to a crystal that really has none.", "With a U, an order of the d orbitals can distort a crystal far more than it really does."], "caution": "Some of these results are doubtful; see the notes after them.", "values": {"formation_energy_eV_per_atom": -1.292, "energy_above_hull_meV_per_atom": 0, "band_gap_eV": 2.57, "gap_is_direct": false, "least_direct_gap_eV": 2.67, "density_g_per_cm3": 3.2, "volume_Å3_per_atom": 11.42, "magnetic_order": "ferrimagnetic", "kind_of_order_is_decided_in_this_method": true, "net_moment_μB_per_formula_unit": 0.0, "dimensions_of_bonding": 3, "is_polar": false, "nearest_neighbours_Å": {"O–H": 0.97, "Fe–O": 2.05, "H–Cl": 2.32}, "neighbours": {"Fe1": "6 O (2 at 2.08 and 4 at 2.20 Å) [FeO₆ octahedron, angles 80 to 100°]", "Fe2 and Fe3": "4 O at 2.05 to 2.14 Å and 2 Cl at 2.64 to 2.65 Å [FeO₄Cl₂ octahedron, angles 82 to 98°]", "O1 and O2": "1 H at 0.97 Å and 3 Fe at 2.05 to 2.20 Å", "H1 and H2": "1 O at 0.97 Å, facing 1 Cl at 2.32 to 2.34 Å (O–H···Cl 160 to 162°)", "Cl": "3 H (2 at 2.32 and 1 at 2.34 Å) (bonded to other atoms) and 3 Fe (1 at 2.64 and 2 at 2.65 Å)"}, "shortest_distances_of_other_pairs_Å": {"Fe–Fe": 3.16}, "lowest_mixture_of_other_formulas": [{"formula": "Fe(OH)2", "space_group": "P-3m1", "share_of_atoms": 0.556, "formation_energy_eV_per_atom": -1.252, "structure_is_from": "the Materials Project"}, {"formula": "Fe(OH)Cl", "space_group": "P2_1/c", "share_of_atoms": 0.444, "formation_energy_eV_per_atom": -1.311, "structure_is_by_analogy": true}], "energy_above_that_mixture_meV_per_atom": -14}, "measured": ["Measured on Fe2H3ClO3 (Pnma): volume 11.50 Å³/atom (293 K, diffraction)."], "structure": {"cell": {"a": 10.452, "b": 7.084, "c": 6.349, "beta": 119.04}, "sites": [["Fe", "2a", 0, 0, 0], ["Fe", "2c", 0, 0, 0.5], ["Fe", "4e", 0.25, 0.25, 0], ["O", "4i", 0.2275, 0, 0.1694], ["O", "8j", 0.0328, 0.1988, 0.7652], ["H", "4i", 0.2683, 0, 0.3423], ["H", "8j", 0.0342, 0.3035, 0.2747], ["Cl", "4i", 0.2888, 0, 0.7265]], "relaxed_in": "r²SCAN+U (U = 2.5 eV on Fe)", "before_relaxation": {"source": "a calculated one from the Materials Cloud three-dimensional crystals database, as copied in the data set Massive Atomic Diversity", "space_group": "R-3m", "cell": {"a": 6.767, "c": 14.367}, "sites": [["Fe", "3a", 0, 0, 0], ["Fe", "9d", 0.5, 0, 0.5], ["O", "18h", 0.1359, 0.8641, 0.0954], ["H", "18h", 0.1244, 0.8756, 0.6047], ["Cl", "6c", 0, 0, 0.2814]]}}, "notes_on_the_results": {"notes": ["The crystal's relaxation began in space group R-3m with 18 atoms in the primitive cell, and didn't keep that symmetry.", "Through its 6 O, Fe1 shares edges with 6 Fe. Through their 4 O and 2 Cl, Fe2 and Fe3 each share edges with 6 Fe.", "Another structure of this formula, a measured one (COD 8104545) in space group Pnma, is level with the crystal, and has nearly the same volume.", "Its opposed Fe moments are equal, as in an antiferromagnet, and it counts as ferrimagnetic only because no symmetry relates their sites.", "Occupations of the d shells' natural orbitals, out of 1 for each spin, with U = 2.5 eV on Fe: Fe1, majority 1.00 × 4, 0.99 and minority 0.98, 0.13, 0.08, 0.03, 0.02; Fe3, majority 1.00 × 3, 0.99 × 2 and minority 0.99, 0.13, 0.07, 0.03, 0.02; Fe2, majority 1.00 × 3, 0.99 × 2 and minority 0.99, 0.13, 0.07, 0.03, 0.02.", "The electrons with a U may settle in several states, and this is the lowest that a search found in this cell. The orbitals with a U have less symmetry than the starting structure, and the atoms were free to follow.", "The band gap runs from the top of the valence bands at the zone-boundary point k = (0, 0, 0.5) in the spin of the negative moments to the bottom of the conduction bands at Γ in the other. The least direct gap within one spin lies at Γ. Here k is in the reciprocal axes of the conventional cell."]}, "run_times": {"relaxation_and_ground_state": ["r²SCAN+U single point, 2 runs (18 atoms, spin-polarised): 24 s (50 k-points) and 8.8 min (48 k-points) on 4 vCPUs (AMD EPYC).", "r²SCAN+U search for the lowest filling of the orbitals, 3 runs (18 atoms, 16 k-points, spin-polarised, light settings): 26 s to 6.1 min each on 4 vCPUs (AMD EPYC), summing to 10 min.", "r²SCAN+U single point, 15 runs (18 atoms): from 7 s (48 k-points, light settings) to 70 s (50 k-points, spin-polarised) on 4 vCPUs (AMD EPYC), summing to 6.7 min.", "r²SCAN+U single point, 12 runs (spin-polarised): from 12 s (18 atoms, 48 k-points, light settings) to 55 s (36 atoms, 96 k-points) on 16 vCPUs (AMD EPYC), summing to 4.3 min.", "r²SCAN+U relaxation, 5 runs (18 atoms, spin-polarised): from 23 s (192 k-points, 2 steps) to 30 s (48 k-points, 9 steps) on 16 vCPUs (AMD EPYC), summing to 2.1 min.", "r²SCAN+U single point with band energies, 2 runs (18 atoms, 192 k-points, spin-polarised): 16 s (bands at 26 k-points) and 23 s (bands at 96 k-points) on 16 vCPUs (AMD EPYC).", "Together these used 3.6 vCPU-hours."]}}